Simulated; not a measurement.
{"material": "amorphous SiO₂/largely crystalline HfO₂ with an oxide layer of 75% Tc and 25% Ba", "family": "dipole layers between amorphous silica and largely crystalline hafnia", "design": {"dopant": "Tc", "codopant": "Ba", "share": 25}, "added_cations_1e14_per_cm2": {"Ba": 1.81, "Tc": 5.44}, "method": "Learned potentials made this structure. NEP89 quenched the two films, and PET-MAD relaxed them, and then, with every mass set to 25 u, melted the middle of the stack at 5000 K, held it at 3200 K for 4.5 ps, cooled it to 1400 K in 9 ps and then to 100 K, and relaxed it. r²SCAN at 500 eV (PAW, Γ point, dipole correction) then relaxed it for up to 12 steps, towards 0.12 eV/Å. Atoms tagged 0 stayed where the potentials put them, and those tagged 2 moved as one body. The undoped stacks' and crystalline oxides' values were calculated beforehand in the DFT code, with the same PAW files. A threshold shift is the vacuum step of a blank, which is the same stack with a layer of HfO₂, less this stack's. In trials with Tc alone, no chain of bonds joined the silica to the hafnia in 8 of 11 cells. The shift of such a cell is that of two separate faces with the oxide between them, and not of a bonded gate stack.", "check_against_measurements": "This method missed its check: for six elements, differences between mean shifts were 0.32 V off, where 0.25 was allowed and predicting no change gives 0.44. That supports a large change's direction, and not its size. The other quantities are unchecked. No measured shift was compared for Ba. No measured shift was compared for Tc.", "limits": "There is no silicon channel, gate metal or fixed charge, and the layer was put at the interface by hand. The potentials have no explicit long-range electrostatics. PET-MAD's energies favour large dipoles more than r²SCAN's do, so it probably exaggerates differences between layers. The slab's free faces can set its gap. The melt's height is fixed by an assumed volume for each oxide, which the added thickness mostly repeats.", "note": "This is one small glass. Its step scatters from glass to glass by 0.6 to 1.2 V, depending on the layer, so only the mean of many is a prediction. A state's shares are as the DFT code divides it among the atoms, and another division would give other shares.", "zero_of_the_shifts": "The blank only adds HfO₂ to HfO₂, which should shift nothing, yet its vacuum step lies 0.26 ± 0.05 V from that of the stack with no layer, for an unknown cause. So the zero of these shifts is unsure by about that much, and those from the blank were mostly more negative than the measured ones.", "r2SCAN": {"vacuum_step_hafnia_less_silica_eV": 0.246, "slab_gap_eV": 1.148, "highest_filled_state_shares": {"O": 0.95, "Si": 0.0, "Hf": 0.05, "Tc": 0.0, "Ba": 0.0}, "lowest_empty_state_shares": {"O": 0.49, "Si": 0.0, "Hf": 0.03, "Tc": 0.48, "Ba": 0.0}, "threshold_shift_V": -1.805, "largest_force_left_eV_per_angstrom": 0.222, "dopants": {"Ba": {"effective_coordination_number": 5.29, "oxygen_bond_angstrom": 2.66, "share_of_its_oxygens_on_Si": 0.33, "share_of_its_oxygens_on_Hf": 0.25}, "Tc": {"effective_coordination_number": 3.97, "oxygen_bond_angstrom": 1.718, "share_of_its_oxygens_on_Si": 0.0, "share_of_its_oxygens_on_Hf": 0.5}}, "Si_O_Si_bridges": 47, "oxygens_on_one_Si": 2, "O_O_bonds": 0}, "structure_from_the_learned_potentials": {"cell_angstrom": [10.5, 10.5, 32.0], "elements": "O O Si O O O O Si Si O O Si O O O Si O O Si Si Si O O Si O O O Si O O Si Si O O O O O Si Si O O O Si Si O O Si O O Si O O O O O O O O O Si O Si Si O O O O Si Si O O Si O Hf O Hf O Hf Hf O O Hf Hf O O O O Hf O O O O O O O Hf O Hf O Hf O Hf O O Hf O O Hf O O O Hf O Hf O O O O O Hf O O O Hf O O O O Hf Hf O Hf Hf Hf O O O Hf O O O O O Hf Tc Tc Tc O O O O O O O Tc O O O Tc O O O O O Ba Tc Ba O O O O O O O O", "tags": "0111010001010011100100100000110011000100101011101110101000011010111101111122111211212222112221121111121221112222222211111211121212211212222112221111111111111111111111111111111", "positions_angstrom": [[2.293, 9.936, 7.362], [7.762, 0.575, 10.339], [5.278, 8.07, 13.468], [2.888, 5.535, 10.904], [10.026, 10.475, 7.567], [7.567, 6.905, 10.456], [7.614, 9.796, 6.258], [3.198, 8.731, 6.767], [0.568, 2.601, 8.835], [4.092, 1.559, 12.738], [9.346, 1.275, 5.47], [4.065, 0.124, 11.92], [1.461, 1.271, 8.843], [9.196, 4.045, 5.602], [6.141, 2.988, 11.967], [6.625, 5.742, 9.848], [4.686, 9.441, 12.836], [6.15, 9.936, 8.414], [1.002, 10.329, 8.261], [7.52, 3.739, 11.587], [3.392, 6.002, 7.644], [3.493, 7.612, 7.92], [7.756, 5.112, 12.45], [0.441, 7.893, 5.967], [5.853, 1.203, 6.452], [0.282, 7.858, 7.609], [1.754, 5.787, 7.71], [6.083, 5.442, 6.909], [6.768, 7.602, 12.913], [5.082, 0.273, 10.662], [0.398, 6.431, 8.419], [9.341, 2.633, 6.391], [7.37, 4.302, 10.045], [3.777, 3.065, 10.61], [2.081, 8.043, 5.695], [0.166, 2.857, 7.293], [4.703, 9.292, 6.286], [2.952, 4.254, 9.877], [6.062, 10.117, 6.797], [10.09, 9.16, 5.386], [6.036, 2.332, 19.25], [6.029, 2.026, 8.913], [4.132, 5.702, 11.932], [9.2, 10.286, 6.162], [0.916, 9.433, 9.6], [1.455, 3.777, 9.511], [1.026, 9.841, 11.154], [9.614, 5.577, 7.823], [10.27, 0.396, 11.458], [4.547, 2.939, 12.036], [9.731, 2.288, 9.66], [6.267, 6.156, 8.352], [4.202, 6.911, 12.99], [4.55, 5.86, 6.442], [2.508, 10.434, 11.519], [10.116, 6.56, 5.455], [7.469, 5.895, 6.136], [5.995, 3.833, 6.913], [8.076, 2.392, 7.37], [6.281, 0.561, 9.607], [5.539, 8.229, 15.041], [9.087, 5.544, 6.247], [9.106, 1.387, 10.841], [3.85, 4.76, 8.613], [0.949, 8.435, 11.937], [0.922, 5.837, 12.67], [5.393, 5.724, 10.926], [0.321, 6.935, 11.707], [6.465, 2.39, 7.395], [8.631, 2.587, 11.863], [0.309, 6.587, 10.046], [7.825, 6.711, 12.041], [9.886, 7.061, 23.055], [6.514, 3.266, 21.197], [4.592, 0.475, 24.605], [8.084, 1.737, 26.184], [4.961, 4.668, 20.736], [8.164, 5.906, 22.413], [4.569, 5.682, 22.459], [6.33, 2.888, 26.612], [5.377, 2.248, 22.345], [5.195, 8.707, 17.007], [9.83, 4.323, 25.081], [9.793, 9.81, 22.947], [4.591, 5.725, 24.599], [9.837, 0.447, 26.558], [1.081, 0.48, 24.6], [4.586, 6.985, 26.181], [10.43, 1.804, 22.349], [2.984, 5.195, 18.922], [9.84, 8.138, 26.61], [8.087, 8.453, 24.797], [4.589, 8.452, 24.792], [7.152, 9.015, 17.181], [7.645, 9.518, 20.78], [4.585, 1.737, 26.184], [6.271, 9.91, 22.951], [8.44, 5.417, 19.067], [9.859, 3.478, 15.014], [4.894, 6.209, 19.265], [5.989, 8.06, 19.276], [1.082, 1.738, 26.182], [4.307, 7.141, 21.013], [1.081, 3.204, 24.791], [1.083, 6.988, 26.177], [2.809, 9.775, 23.054], [0.391, 8.786, 15.916], [1.066, 3.412, 22.424], [6.341, 0.447, 26.555], [4.584, 3.199, 24.789], [2.833, 5.695, 26.543], [9.837, 9.575, 25.084], [8.08, 5.731, 24.6], [2.832, 4.318, 25.078], [8.081, 3.204, 24.793], [1.076, 5.728, 24.597], [6.444, 4.577, 22.912], [1.175, 0.234, 20.272], [6.54, 5.342, 18.648], [8.086, 0.251, 22.4], [6.44, 7.038, 22.431], [2.834, 8.135, 26.609], [2.466, 1.757, 22.369], [4.22, 0.734, 22.528], [8.755, 6.982, 17.833], [6.335, 5.695, 26.557], [9.868, 4.405, 22.999], [6.334, 8.137, 26.614], [5.776, 8.673, 21.282], [6.34, 9.57, 25.086], [8.092, 0.48, 24.602], [1.086, 0.174, 22.42], [8.02, 8.459, 18.996], [6.333, 4.322, 25.083], [8.46, 6.954, 20.425], [9.832, 2.889, 26.61], [2.834, 0.446, 26.551], [8.086, 6.985, 26.185], [2.833, 2.887, 26.609], [0.179, 5.352, 18.832], [2.722, 7.043, 23.167], [1.086, 8.455, 24.787], [9.831, 5.696, 26.553], [2.837, 9.571, 25.084], [0.301, 0.488, 18.795], [8.372, 3.694, 15.854], [4.694, 1.79, 18.286], [8.706, 3.854, 17.558], [4.088, 4.309, 12.85], [1.132, 5.696, 21.46], [7.64, 5.15, 15.324], [1.297, 3.334, 20.294], [3.287, 2.069, 19.166], [3.175, 9.072, 16.109], [1.801, 8.13, 16.639], [1.1, 8.438, 21.573], [4.598, 2.763, 16.915], [1.502, 3.45, 17.396], [1.524, 4.291, 18.863], [2.923, 4.4, 22.956], [1.819, 6.478, 16.123], [9.293, 7.26, 12.326], [4.798, 0.097, 17.788], [9.612, 9.72, 18.569], [1.745, 4.482, 14.486], [1.099, 7.025, 22.537], [8.461, 7.742, 15.405], [8.149, 4.522, 20.888], [1.623, 8.211, 18.312], [9.969, 1.943, 18.885], [4.566, 10.178, 20.91], [7.865, 1.824, 21.368], [7.356, 2.383, 15.569], [1.344, 0.567, 17.474], [4.305, 7.077, 17.546]]}, "structure_after_r2SCAN": {"cell_angstrom": [10.5, 10.5, 32.0], "elements": "O O Si O O O O Si Si O O Si O O O Si O O Si Si Si O O Si O O O Si O O Si Si O O O O O Si Si O O O Si Si O O Si O O Si O O O O O O O O O Si O Si Si O O O O Si Si O O Si O Hf O Hf O Hf Hf O O Hf Hf O O O O Hf O O O O O O O Hf O Hf O Hf O Hf O O Hf O O Hf O O O Hf O Hf O O O O O Hf O O O Hf O O O O Hf Hf O Hf Hf Hf O O O Hf O O O O O Hf Tc Tc Tc O O O O O O O Tc O O O Tc O O O O O Ba Tc Ba O O O O O O O O", "tags": "0111010001010011100100100000110011000100101011101110101000011010111101111122111211212222112221121111121221112222222211111211121212211212222112221111111111111111111111111111111", "positions_angstrom": [[2.293, 9.936, 7.362], [7.734, 0.568, 10.335], [5.201, 8.085, 13.412], [2.872, 5.543, 10.875], [10.026, 10.475, 7.567], [7.548, 6.902, 10.467], [7.614, 9.796, 6.258], [3.198, 8.731, 6.767], [0.568, 2.601, 8.835], [4.082, 1.553, 12.72], [9.346, 1.275, 5.47], [4.013, 0.144, 11.874], [1.461, 1.271, 8.843], [9.196, 4.045, 5.602], [6.113, 2.972, 11.906], [6.615, 5.745, 9.855], [4.626, 9.423, 12.715], [6.15, 9.936, 8.414], [1.002, 10.329, 8.261], [7.491, 3.732, 11.557], [3.392, 6.002, 7.644], [3.493, 7.612, 7.92], [7.719, 5.101, 12.425], [0.441, 7.893, 5.967], [5.853, 1.203, 6.452], [0.282, 7.858, 7.609], [1.754, 5.787, 7.71], [6.083, 5.442, 6.909], [6.7, 7.644, 12.856], [5.027, 0.302, 10.613], [0.398, 6.431, 8.419], [9.341, 2.633, 6.391], [7.36, 4.3, 10.017], [3.741, 3.056, 10.604], [2.081, 8.043, 5.695], [0.166, 2.857, 7.293], [4.703, 9.292, 6.286], [2.938, 4.255, 9.872], [6.062, 10.117, 6.797], [10.09, 9.16, 5.386], [5.359, 2.967, 18.738], [6.029, 2.026, 8.913], [4.106, 5.694, 11.914], [9.2, 10.286, 6.162], [0.899, 9.436, 9.592], [1.442, 3.784, 9.496], [0.99, 9.836, 11.149], [9.614, 5.577, 7.823], [10.218, 0.375, 11.456], [4.524, 2.94, 12.028], [9.729, 2.269, 9.652], [6.267, 6.156, 8.352], [4.153, 6.899, 12.97], [4.55, 5.86, 6.442], [2.45, 10.477, 11.495], [10.116, 6.56, 5.455], [7.469, 5.895, 6.136], [5.995, 3.833, 6.913], [8.076, 2.392, 7.37], [6.258, 0.564, 9.605], [5.413, 8.361, 14.965], [9.087, 5.544, 6.247], [9.078, 1.381, 10.827], [3.85, 4.76, 8.613], [0.934, 8.429, 11.917], [0.887, 5.802, 12.594], [5.369, 5.714, 10.91], [0.282, 6.935, 11.696], [6.465, 2.39, 7.395], [8.603, 2.582, 11.841], [0.282, 6.6, 10.028], [7.794, 6.718, 12.064], [9.191, 7.579, 22.61], [5.783, 3.85, 20.77], [3.904, 1.023, 24.167], [7.396, 2.285, 25.746], [4.229, 5.253, 20.299], [7.466, 6.466, 21.996], [3.845, 6.261, 22.04], [5.642, 3.436, 26.175], [4.582, 2.85, 21.861], [4.781, 9.242, 16.737], [9.142, 4.871, 24.644], [9.114, 10.319, 22.527], [3.903, 6.273, 24.162], [9.149, 0.995, 26.12], [0.392, 1.029, 24.163], [3.898, 7.533, 25.743], [9.682, 2.274, 21.883], [2.254, 5.846, 18.622], [9.152, 8.686, 26.173], [7.399, 9.001, 24.36], [3.901, 9.0, 24.355], [6.68, 9.859, 16.897], [7.061, 10.15, 20.358], [3.897, 2.285, 25.746], [5.627, 10.5, 22.504], [7.71, 6.018, 18.655], [9.572, 3.886, 14.841], [4.212, 6.794, 18.875], [5.41, 8.642, 18.778], [0.394, 2.286, 25.745], [3.699, 7.756, 20.582], [0.393, 3.753, 24.354], [0.395, 7.536, 25.74], [2.134, 10.298, 22.608], [0.32, 9.18, 15.288], [0.356, 3.885, 22.034], [5.652, 0.995, 26.118], [3.896, 3.747, 24.351], [2.145, 6.243, 26.105], [9.149, 10.123, 24.647], [7.392, 6.279, 24.163], [2.144, 4.866, 24.641], [7.393, 3.752, 24.356], [0.387, 6.276, 24.16], [5.736, 5.137, 22.47], [0.584, 0.731, 19.814], [5.832, 5.917, 18.19], [7.469, 0.887, 21.987], [5.767, 7.617, 22.038], [2.146, 8.683, 26.171], [1.75, 2.261, 21.934], [3.543, 1.262, 22.084], [8.066, 7.59, 17.445], [5.647, 6.244, 26.119], [9.188, 4.921, 22.558], [5.646, 8.685, 26.177], [5.194, 9.257, 20.856], [5.652, 10.119, 24.649], [7.404, 1.028, 24.165], [0.401, 0.657, 21.989], [7.48, 9.109, 18.636], [5.645, 4.87, 24.646], [7.751, 7.543, 20.027], [9.144, 3.437, 26.173], [2.146, 0.994, 26.114], [7.398, 7.533, 25.747], [2.145, 3.435, 26.171], [-0.539, 5.975, 18.433], [2.058, 7.564, 22.693], [0.398, 9.003, 24.349], [9.142, 6.245, 26.115], [2.149, 10.119, 24.646], [-0.181, 0.95, 18.278], [8.054, 4.415, 15.448], [4.0, 2.35, 17.865], [8.086, 4.409, 17.188], [4.074, 4.308, 12.831], [0.439, 6.256, 20.981], [7.76, 6.034, 14.975], [0.575, 3.875, 19.888], [2.664, 2.523, 18.858], [2.968, 9.559, 15.599], [1.641, 8.516, 16.169], [0.399, 8.966, 21.154], [3.732, 3.304, 16.481], [0.872, 4.03, 17.114], [0.807, 4.931, 18.544], [2.211, 4.943, 22.512], [1.566, 6.845, 15.714], [9.261, 7.286, 12.312], [4.224, 0.681, 17.38], [9.235, 10.099, 17.982], [1.689, 4.539, 14.52], [0.408, 7.539, 22.106], [8.221, 8.679, 15.185], [7.432, 5.106, 20.446], [1.214, 8.741, 17.784], [9.371, 2.327, 18.34], [3.946, 10.714, 20.465], [7.119, 2.422, 20.924], [6.835, 3.38, 14.899], [0.93, 1.11, 17.018], [3.595, 7.7, 17.186]]}, "run_times": ["melt and quench of 2 cells with the learned potential PET-MAD, 64 runs (175 atoms): 2,248 to 10,662 s each on 4 vCPUs (AMD EPYC, Intel Xeon).", "r²SCAN relaxation, 127 runs (175 atoms): 218 to 2,602 s each on 16 vCPUs (AMD EPYC, Intel Xeon).", "HSE06 single point, 2 runs (175 atoms): 895 to 1,028 s each on 16 vCPUs (AMD EPYC)."]}